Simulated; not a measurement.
{"formula": "BaTa6O16", "space_group": "Amm2", "property": "piezoelectric response", "method": {"name": "r²SCAN, from the Berry phases and stresses of strained cells, the Born charges and the vibrations at Γ, at 0 K", "program": "dft", "known_error": "In our tests of r²SCAN on three crystals like wurtzite, d₃₃ was 2 to 20% from the measured one, and a soft crystal's coefficients, or those whose electrons' and atoms' parts largely cancel, can be much further off."}, "notes": ["The values leave out spin–orbit coupling.", "The remaining notes are on the crystal's structure and ground state.", "The gap in r²SCAN is typically 20 to 30% too narrow, by our tests."], "caution": "Some of these results are doubtful; see the notes after them.", "structure": {"cell": {"a": 3.882, "b": 10.283, "c": 15.124}, "sites": [["Ba", "2a", 0, 0, -0.0001], ["Ta", "2b", 0.5, 0, 0.1943], ["Ta", "2b", 0.5, 0, 0.4074], ["Ta", "4e", 0.5, 0.1852, 0.5848], ["Ta", "4e", 0.5, 0.1858, 0.8334], ["O", "2a", 0, 0, 0.1856], ["O", "2a", 0, 0, 0.4032], ["O", "2b", 0.5, 0, 0.5427], ["O", "2b", 0.5, 0, 0.8777], ["O", "4d", 0, 0.1763, 0.8515], ["O", "4d", 0, 0.1908, 0.5812], ["O", "4e", 0.5, 0.1225, 0.2944], ["O", "4e", 0.5, 0.1269, 0.0951], ["O", "4e", 0.5, 0.1504, 0.7112], ["O", "4e", 0.5, 0.1983, 0.4473]], "relaxed_in": "r²SCAN", "starting_structure": "a calculated one from the Materials Project"}, "values": {"largest_longitudinal_e_C_per_m2": null, "largest_longitudinal_d_pC_per_N": null, "largest_shear_d_pC_per_N": null, "size_of_hydrostatic_d_pC_per_N": null, "largest_longitudinal_g_mV_m_per_N": null, "largest_thickness_coupling_k2_percent": null, "largest_shear_thickness_coupling_k2_percent": null, "largest_clamped_film_e31f_C_per_m2": null, "largest_harvesting_figure_GPa": null, "e_C_per_m2": null, "d_pC_per_N": null}, "ground_state": {"method": "r²SCAN", "program": "dft", "energy_above_hull_meV_per_atom": 7, "magnetic_order": "none"}, "notes_on_the_results": {"notes": ["No reliable coefficients were found. A vibration at Γ is imaginary, at 55i cm⁻¹, so in r²SCAN the crystal would distort, unless zero-point motion or heat holds it. The response to a strain is given only at a minimum. That vibration's kinetic energy is 87% Ta and 11% O. Moving the atoms along the vibration at 55i cm⁻¹ would lower the space group to Cm."]}, "run_times": {"this_property": ["r²SCAN DFPT Γ-point phonons, permittivity and Born charges with their ground state (23 atoms, 40 k-points, further k-points of its own for the field's response): 78 s on 16 vCPUs (AMD EPYC)."]}}